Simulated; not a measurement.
{"formula": "LaCo3", "space_group": "Pmmn", "property": "relaxed structure and formation energy", "method": {"name": "r²SCAN", "program": "dft", "known_error": "On magnetic metals in our tests, it missed measured formation enthalpies by 0.08 eV per atom and volumes by 2% on average. Its competing phases and elements may have used any of our builds. Put on one zero, their energies agreed within 0.13 meV per atom in nine of ten, but about one magnetic run in fifty ended in another state."}, "notes": ["A learned potential took the relaxation's first steps, and DFT finished it. No distortion of lower symmetry was looked for, except any that an order of spins or orbitals brings, so the crystal may be unstable against one.", "The hull is built from a list of measured and predicted phases of these elements, in the same method. Most of those were relaxed by a learned potential and then loosely by DFT, which in a few left the potential's cell as it was.", "In our tests the cohesive energies of 22 transition metals missed by 0.4 eV per atom on average, and a compound carries its elements' errors in proportion.", "The states at the Fermi level are averaged over about 0.1 eV.", "A label such as Co1 counts that element's sites, in the structure's order.", "The formation energy is relative to double hcp La and ferromagnetic fcc Co (lower in r²SCAN than its usual form).", "r²SCAN puts the magnetic metals Cr, Fe and Co too low in energy beside many of their compounds, so one that has been made can seem unstable, most of all where that element is among its competing phases. In our tests, the formation energies of CoSb, Co₂P, Zr₂Co, HfCo₂, FeGe, FeSi and Cr₃Si lay about 0.1 to 0.2 eV per atom above measured ones, but those of Pt's alloys with Cr or Fe (CrPt₃, FePt, FePt₃ and Fe₃Pt) lay about as far below.", "r²SCAN can give a metal moments that are too large, or that the real one lacks, and can choose the wrong order."], "structure": {"origin_choice": 2, "cell": {"a": 4.068, "b": 6.403, "c": 5.54}, "sites": [["La", "2a", 0.25, 0.25, 0.1202], ["Co", "2b", 0.25, 0.75, 0.3666], ["Co", "4e", 0.25, 0.0644, 0.5913]], "relaxed_in": "r²SCAN", "before_relaxation": {"source": "a calculated one from the Alexandria database", "space_group": "Pmmn", "origin_choice": 2, "cell": {"a": 4.056, "b": 6.438, "c": 5.455}, "sites": [["La", "2a", 0.25, 0.25, 0.1209], ["Co", "2b", 0.25, 0.75, 0.3627], ["Co", "4e", 0.25, 0.0616, 0.5953]]}}, "values": {"formation_energy_eV_per_atom": -0.026, "energy_above_hull_meV_per_atom": 11, "cohesive_energy_eV_per_atom": 4.55, "band_gap_eV": 0.0, "states_at_fermi_level_per_eV_per_atom": 0.57, "unenhanced_sommerfeld_coefficient_mJ_per_K2_per_mol_of_atoms": 1.35, "density_g_per_cm3": 7.27, "volume_Å3_per_atom": 18.03, "magnetic_order": "antiferromagnetic", "kind_of_order_is_decided_in_this_method": true, "net_moment_μB_per_formula_unit": 0.0, "dimensions_of_bonding": 3, "is_polar": false, "nearest_neighbours_Å": {"Co–Co": 2.37, "La–Co": 2.87}, "neighbours": {"La": "14 Co at 2.87 to 3.50 Å and 6 La (4 at 4.02 and 2 at 4.07 Å)", "Co1": "6 Co at 2.37 Å and 6 La (2 at 3.38, 2 at 3.48 and 2 at 3.50 Å) [icosahedron]", "Co2": "6 Co (3 at 2.37, 1 at 2.38 and 2 at 2.42 Å) and 4 La (1 at 2.87, 1 at 3.16 and 2 at 3.28 Å)"}, "lowest_mixture_of_other_formulas": [{"formula": "LaCo13", "space_group": "Fm-3c", "share_of_atoms": 0.583, "formation_energy_eV_per_atom": -0.012, "structure_is_from": "the Materials Project"}, {"formula": "LaCo", "space_group": "P6_3/mmc", "share_of_atoms": 0.417, "formation_energy_eV_per_atom": -0.07, "structure_is_from": "our own calculations"}], "energy_above_that_mixture_meV_per_atom": 10}, "notes_on_the_results": {"notes": ["The crystal lies 11 meV per atom above another structure of this formula, one from Alexandria in space group R-3m. That structure has a formation energy of −0.036 eV per atom and 18.2 Å³ per atom, and is listed with 4 atoms in its primitive cell. On its own mesh of k-points, that structure's gap is zero in r²SCAN."]}, "run_times": {"relaxation_and_ground_state": ["The learned potential PET-OMat, first guess at the structure, which DFT may not use (8 atoms): 11 s on 4 vCPUs (AMD EPYC).", "r²SCAN single point, 17 runs (8 atoms): from 10 s (240 k-points, light settings) to 2.2 min (240 k-points, spin-polarised, light settings) on 4 vCPUs, summing to 12 min.", "r²SCAN single point, 15 runs (spin-polarised): from 10 s (16 atoms, 120 k-points, light settings) to 27 s (16 atoms, 288 k-points) on 16 vCPUs, summing to 3.9 min.", "r²SCAN relaxation, 4 runs (spin-polarised): from 12 s (8 atoms, 280 k-points, 2 steps) to 25 s (8 atoms, 280 k-points, 8 steps) on 16 vCPUs (AMD EPYC), summing to 81 s.", "r²SCAN single point (8 atoms, 240 k-points, spin-polarised, light settings): 4.8 min on 4 vCPUs (AMD EPYC).", "r²SCAN single point (8 atoms, 240 k-points, spin-polarised, light settings): 3.5 min on 16 vCPUs (AMD EPYC).", "r²SCAN single point with band energies (16 atoms, 288 k-points, bands at 165 k-points, spin-polarised): 57 s on 16 vCPUs (AMD EPYC).", "Together these used 3.7 vCPU-hours."]}}